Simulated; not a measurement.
{"formula": "Ba5Ru2O10", "space_group": "P6_3/mmc", "property": "vacancy", "of": {"defect": "Ba vacancy", "charge": 0}, "method": {"name": "r²SCAN supercell, relaxed in a fixed cell", "program": "dft", "known_error": "In 25 pure metals the vacancy's energy was 0.3 eV from the measured one on average and up to 1.1 eV off, and five vacancies other than O's in compounds with a gap were 0.2 to 1.1 eV too low; no alloy or metallic compound was checked, and of magnetic compounds only two oxides, whose O vacancies were 0.3 and 0.9 eV too high."}, "notes": ["Only the neutral defect was calculated, though in a crystal with a gap a charged one may cost less.", "An element's sites are numbered in the order in which the structure lists them.", "The remaining notes are on the crystal's structure and ground state.", "A real form can lie above another if it is made at high pressure or temperature. DFT can also misrank two forms, as r²SCAN puts rutile above anatase, and hcp Co above bcc.", "r²SCAN can choose the wrong magnetic order, or give one to a crystal that really has none."], "caution": "The crystal's structure or ground state is in some doubt; see the notes after the results.", "values": {"formation_energy_with_its_atom_put_in_its_element_eV": null, "element_as": null, "change_of_net_moment_muB": null}, "structure": {"cell": {"a": 5.969, "c": 17.891}, "sites": [["Ba", "2c", "1/3", "2/3", 0.25], ["Ba", "4e", 0, 0, 0.1355], ["Ba", "4f", "1/3", "2/3", 0.0155], ["Ru", "4f", "1/3", "2/3", 0.6733], ["O", "2a", 0, 0, 0], ["O", "6h", 0.813, 0.626, 0.25], ["O", "12k", 0.4878, 0.9756, 0.6165]], "relaxed_in": "r²SCAN", "starting_structure": "a measured one from the Crystallography Open Database"}, "ground_state": {"method": "r²SCAN", "program": "dft", "energy_above_hull_meV_per_atom": 9, "magnetic_order": "antiferromagnetic"}, "notes_on_the_results": {"notes": ["Its energy isn't settled. Of the 103 atoms over 5.2 Å away, it moves 5 by more than the 0.5 Å that is allowed. The largest such move is O's 1.06 Å, so the supercell may be too small for it, or the crystal unstable. The crystal itself has a lower form, into which the defect lets it relax. With the atom put back, the supercell of 136 atoms relaxes to 11 meV per atom under the crystal, or 1.48 eV in all. There O has moved furthest, by 0.80 Å, and to within 0.1 Å the space group is Cmce. In a supercell of 136 atoms that repeats every 11.9 Å, the calculation gave 5.82 eV for the vacancy on Ba3, against bcc Ba (space group Im-3m). That is after 0.03 eV was taken off, by an estimate, for electrons or holes that crowd the bands. The vacancy is set against the supercell relaxed without it, which lies 1.48 eV under the undistorted crystal. The cell's net moment changed by 0.32 μB. A lone vacancy's energy in this crystal may be very different, so nothing here counts as a value. A learned potential (PET-OMat) finds the crystal itself ready to distort, as DFT does, so DFT started from the undistorted crystal. There was no general search for other minima, and one may be lower. Four further starting structures for DFT, on one of the sites, had a new bond between two of the vacancy's anions. One of those gave the lowest form, though those anions moved apart again. Its lead over the other forms may include the crystal's own gain. Such a starting structure might lower another site too.", "The remaining notes are on the crystal's structure and ground state.", "The crystal lies 9 meV per atom above another structure of this formula, one built by analogy with a form of Ba₅Nb₂O₁₀, in space group C222_1.", "Without a U, the gap in r²SCAN of a compound with moments on an open d shell can be several times too narrow.", "The ground state leaves out spin–orbit coupling, which is strong on Ru, and can change or remove the moments, and with them the order and any gap."]}, "run_times": {"this_property": ["The learned potential PET-OMat, relaxations of a supercell with a vacancy (135 atoms, 3 defect positions): 2.8 min on 16 vCPUs (Intel Xeon).", "r²SCAN relaxation in a fixed cell, 9 runs (4 k-points, spin-polarised): from 2.8 min (136 atoms, 8 steps) to 9.1 min (135 atoms, 15 steps) on 16 vCPUs (AMD EPYC), summing to 60 min.", "r²SCAN single point, 10 runs (spin-polarised): from 17 s (68 atoms, 8 k-points) to 4.1 min (135 atoms, 8 k-points) on 16 vCPUs (AMD EPYC), summing to 18 min.", "Together these used 22 vCPU-hours.", "Its runs, timed or not, include those on the perfect crystal, but not any shared ones behind its element's energy."]}}